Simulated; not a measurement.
{"formula": "HgAlCl4", "space_group": "P-1", "property": "spin–orbit splittings at the band edges", "method": {"name": "r²SCAN with spin–orbit coupling", "program": "dft", "known_error": "In our tests on 11 semiconductors with no atom heavier than tellurium, r²SCAN's split-off energies were typically 5% under the measured ones (in Carrier and Wei, arXiv:cond-mat/0403409), while its gaps are usually too narrow, and its spin splittings have had only one test against measurement (Sakano et al., arXiv:1205.3005)."}, "notes": ["The bands, and so the gap, were made self-consistent with spin–orbit coupling, with no atom moved.", "The crystal has an inversion, which with time reversal keeps every level twofold, so no band's spins are split.", "Coordinates of k are in the reciprocal axes of the conventional cell.", "The remaining notes are on the crystal's structure and ground state.", "In a crystal of molecules, the gap in r²SCAN+rVV10 was typically 35 to 45% narrower than by G₀W₀ in our tests."], "structure": {"cell": {"a": 6.329, "b": 6.375, "c": 9.142, "alpha": 97.66, "beta": 94.66, "gamma": 118.51}, "sites": [["Hg", "2i", 0.1409, 0.0487, 0.123], ["Al", "2i", 0.222, 0.566, 0.7509], ["Cl", "2i", 0.11, 0.4428, 0.3248], ["Cl", "2i", 0.1967, 0.2228, 0.6746], ["Cl", "2i", 0.3246, 0.6654, 0.9894], ["Cl", "2i", 0.4781, 0.1489, 0.3358]], "relaxed_in": "r²SCAN+rVV10", "starting_structure": "a guess, made by putting other elements into another crystal's structure, and relaxing or resizing it with learned potentials"}, "values": {"r²SCAN_gap_without_the_coupling_eV": 3.16, "r²SCAN_gap_with_the_coupling_eV": 3.15, "valence_top_at": "near k = (0.37, 0.04, 0.21)", "conduction_bottom_at": "zone-boundary point k = (0, 0, 0.5)", "valence_spin_splitting_meV": 0, "valence_spin_splitting_coefficient_α_eV_Å": 0, "conduction_spin_splitting_meV": 0, "conduction_spin_splitting_coefficient_α_eV_Å": 0}, "ground_state": {"method": "r²SCAN+rVV10", "program": "dft", "energy_above_hull_meV_per_atom": 2, "magnetic_order": "none"}, "notes_on_the_results": {"notes": ["Without the coupling, neither edge is a threefold level that lies clear of the other bands, so no split-off energy is given."]}, "run_times": {"this_property": ["r²SCAN single point (12 atoms, 40 k-points): 16 s on 4 vCPUs (Intel Xeon).", "r²SCAN single point (12 atoms, 144 k-points): 10 s on 16 vCPUs (AMD EPYC).", "r²SCAN single point with band energies, 2 runs (12 atoms, 40 k-points): 6 s (bands at 37 k-points) and 16 s (bands at 145 k-points) on 16 vCPUs.", "r²SCAN single point with band energies (12 atoms, 40 k-points, bands at 15 k-points): 19 s on 4 vCPUs (Intel Xeon).", "r²SCAN+SOC single point with band energies (12 atoms, 40 k-points, with a search for the band edges over many further k-points): 17 s on 16 vCPUs (Intel Xeon).", "Together these used 15 vCPU-minutes."]}}